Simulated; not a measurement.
{"formula": "YRhGa3", "space_group": "Pm-3m", "property": "electric field gradients and quadrupole couplings", "method": {"name": "r²SCAN", "program": "dft", "known_error": "In our tests on 74 crystals, 83 quadrupole couplings of various elements lay typically 10% from the measured ones, and within 25% four times in five, though small ones can be far off."}, "notes": ["The gradients are for atoms at rest. Vzz is the tensor's principal value of largest size. A coupling is the size of eQVzz/h, for the isotope's tabulated quadrupole moment Q (Stone, IAEA, INDC(NDS)-0833, 2021). A site's number counts its element's sites in the structure's order."], "caution": "Some of these results are doubtful; see the notes after them.", "values": {"sites": {"Y": {"Vzz_1e21_V_per_m2": 7.55, "asymmetry": 0.0}, "Rh": {"Vzz_1e21_V_per_m2": 6.2, "asymmetry": 0.0}, "Ga1": {"Vzz_1e21_V_per_m2": 0.0}, "Ga2": {"Vzz_1e21_V_per_m2": 7.97, "asymmetry": 0.0, "Vzz_axis": "along ⟨111⟩", "isotope": "69Ga", "quadrupole_coupling_size_MHz": 32.9, "highest_NQR_line_MHz": 16.5}}}, "structure": {"cell": {"a": 6.39}, "sites": [["Y", "3c", 0, 0.5, 0.5], ["Rh", "3d", 0.5, 0, 0], ["Ga", "1b", 0.5, 0.5, 0.5], ["Ga", "8g", 0.2095, 0.2095, 0.2095]], "relaxed_in": "r²SCAN", "starting_structure": "a guess, made by putting other elements into a known structure and scaling its cell"}, "ground_state": {"method": "r²SCAN", "program": "dft", "energy_above_hull_meV_per_atom": 42, "magnetic_order": "none"}, "notes_on_the_results": {"notes": ["By Löwdin's projections, Ga2's p orbital along the axis of Vzz holds 0.63 electrons, and the two across it 0.77 each on average. These counts move charge from anions to cations, so they compare only between sites with like neighbours, and to about 0.03 electron. In our tests an imbalance of under 0.2 electron followed the gradient poorly.", "At Y and Rh, a coarser mesh of k-points may change the gradient by up to a quarter, or by 0.04 × 10²¹ V/m² where it is small."]}, "run_times": {"this_property": ["r²SCAN single point with electric field gradients, 2 runs (15 atoms): 13 s (500 k-points) and 32 s (686 k-points) on 4 vCPUs.", "r²SCAN single point (15 atoms, 500 k-points): 33 s on 4 vCPUs (Intel Xeon).", "Together these used 5.2 vCPU-minutes."]}}